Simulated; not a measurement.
{"formula": "RbBeCl3", "space_group": "C2/m", "property": "spin–orbit splittings at the band edges", "method": {"name": "r²SCAN with spin–orbit coupling", "program": "dft", "known_error": "In our tests on 11 semiconductors with no atom heavier than tellurium, r²SCAN's split-off energies were typically 5% under the measured ones (in Carrier and Wei, arXiv:cond-mat/0403409), while its gaps are usually too narrow, and its spin splittings have had only one test against measurement (Sakano et al., arXiv:1205.3005)."}, "notes": ["The bands, and so the gap, were made self-consistent with spin–orbit coupling, with no atom moved.", "The crystal has an inversion, which with time reversal keeps every level twofold, so no band's spins are split.", "Coordinates of k are in the reciprocal axes of the conventional cell.", "The remaining notes are on the crystal's structure and ground state.", "The gap of a halide in r²SCAN+rVV10 is typically 25 to 35% too narrow, by our tests."], "structure": {"cell": {"a": 10.806, "b": 8.805, "c": 5.244, "beta": 91.04}, "sites": [["Rb", "4i", 0.1772, 0, 0.7249], ["Be", "4g", 0, 0.3435, 0], ["Cl", "4i", 0.3981, 0, 0.2066], ["Cl", "8j", 0.1088, 0.2191, 0.2242]], "relaxed_in": "r²SCAN+rVV10", "starting_structure": "a calculated one from the Open Quantum Materials Database"}, "values": {"r²SCAN_gap_without_the_coupling_eV": 6.62, "r²SCAN_gap_with_the_coupling_eV": 6.62, "valence_top_at": "near k = (0, 0.42, 0.5)", "conduction_bottom_at": "Γ", "valence_spin_splitting_meV": 0, "valence_spin_splitting_coefficient_α_eV_Å": 0, "conduction_spin_splitting_meV": 0, "conduction_spin_splitting_coefficient_α_eV_Å": 0}, "ground_state": {"method": "r²SCAN+rVV10", "program": "dft", "energy_above_hull_meV_per_atom": 0, "magnetic_order": "none"}, "notes_on_the_results": {"notes": ["Without the coupling, neither edge is a threefold level that lies clear of the other bands, so no split-off energy is given."]}, "run_times": {"this_property": ["r²SCAN single point, 2 runs (10 atoms): 6 s (48 k-points) and 10 s (147 k-points) on 4 vCPUs (Intel Xeon).", "r²SCAN single point with band energies (10 atoms, 48 k-points, bands at 92 k-points): 8 s on 16 vCPUs (Intel Xeon).", "r²SCAN single point with band energies (10 atoms, 48 k-points, bands at 24 k-points): 9 s on 4 vCPUs (Intel Xeon).", "r²SCAN+SOC single point with band energies (10 atoms, 48 k-points, with a search for the band edges over many further k-points): 18 s on 16 vCPUs (Intel Xeon).", "Together these used 8.6 vCPU-minutes."]}}